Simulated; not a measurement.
{"formula": "Y3Ru2Ga9", "space_group": "Immm", "property": "orbital make-up of the electronic states", "method": {"name": "r²SCAN, with Löwdin's projections of the states", "program": "our DFT code", "known_error": "In our tests on 61 crystals, our DFT code and VASP agreed within 0.05 eV on a centre and 1 point on a share nine times in ten, but another choice of orbitals often changes a share by 10 to 60% of itself, and typically moves a centre by 0.1 eV, or by 0.3 for an early metal's d and 0.7 for a metal's p."}, "notes": ["Our DFT code projects the states on free atoms' orbitals, made orthogonal by Löwdin's method, and our own script averages over energy, so counts and shares are approximate.", "A shell's centre is the mean energy of the middle 80% of its filled states, over all its element's atoms, and its marks are the means around their 10% and 90% points. Its count includes its share of the bonds, so a formally empty shell has one too.", "Energies are from the Fermi level, and states are counted down to −12 eV, or −17 for Y 4d, Ga 4s and Ga 4p. A shell may have gaps between its marks, so its centre is a mean and needn't be a level. Weight in a distant band can pull a mark far out, and the centre too.", "Densities of states are of both spins, and are converged to about 5%, except beside narrow peaks and in dips. Those at the Fermi level are averaged over about 0.1 eV, so beside a steep edge they take in its tail.", "The rest of the states lies in shells that aren't named, such as most elements' outer s, or in no orbital, as between the atoms. Most metals' empty p shells aren't projected on, so their neighbours' counts and shares take in part of that weight.", "The d shell of Y is wide enough to take in part of the neighbours' states, so its weight in the filled states and at the Fermi level can be too high."], "structure": {"cell": {"a": 4.202, "b": 9.408, "c": 12.471}, "sites": [["Y", "2a", 0, 0, 0], ["Y", "4i", 0, 0, 0.3005], ["Ru", "4h", 0, 0.1746, 0.5], ["Ga", "2d", 0.5, 0, 0.5], ["Ga", "8l", 0, 0.2831, 0.1316], ["Ga", "8l", 0, 0.3638, 0.347]], "relaxed_in": "r²SCAN", "starting_structure": "a calculated one from the Alexandria database"}, "values": {"filled_shells": {"Y 4d": {"electrons_per_atom": 2.1, "centre_eV": -2.56, "lower_mark_eV": -7.4, "upper_mark_eV": -0.5}, "Ru 4d": {"electrons_per_atom": 7.5, "centre_eV": -2.08, "lower_mark_eV": -4.3, "upper_mark_eV": -0.6}, "Ga 4s": {"electrons_per_atom": 1.0, "centre_eV": -7.14, "lower_mark_eV": -9.9, "upper_mark_eV": -2.9}, "Ga 4p": {"electrons_per_atom": 2.2, "centre_eV": -3.47, "lower_mark_eV": -8.0, "upper_mark_eV": -0.8}}, "states_at_the_fermi_level_per_eV_per_atom": 0.31, "mean_states_per_eV_per_atom_in_ranges_from_the_fermi_level": {"−1.5 to 0 eV": 0.59, "−0.3 to 0 eV": 0.34, "0 to 0.3 eV": 0.24, "0 to 1.5 eV": 0.29}, "shares_at_the_fermi_level_percent": {"Ru 4d": 37, "Ga 4p": 35, "Y 4d": 20, "Ga 4s": 4, "the rest": 3}, "states_at_the_fermi_level_per_eV_per_atom_of_its_element": {"Y 4d": 0.29, "Ru 4d": 0.81, "Ga 4s": 0.019, "Ga 4p": 0.17}}, "ground_state": {"method": "r²SCAN", "program": "our DFT code", "energy_above_hull_meV_per_atom": 13, "magnetic_order": "none"}, "notes_on_the_results": {"notes": ["Within 1.5 eV of the Fermi level the density of states, per eV and atom and averaged over about 0.1 eV, is highest (0.88) at −1.10 eV. Within 1.5 eV of the Fermi level it is lowest (0.21) at +0.25 eV."]}, "run_times": {"this_property": ["Our DFT code, r²SCAN single point with density of states (14 atoms, 9×9×9 k-mesh, 17×17×17 k-mesh for the density of states): 3.4 min on 16 vCPUs (AMD EPYC)."]}}